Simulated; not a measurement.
{"formula": "TbFe3(BO3)4", "space_group": "P3_121", "property": "refractive index and optical absorption", "method": {"name": "r²SCAN+U by independent particles, moved to HSE06's gap, without excitons, local fields, phonons or spin–orbit coupling", "program": "our DFT code", "known_error": "We have no test on magnets or with 4f electrons held in the core, and in our tests on 54 other crystals with direct gaps over 1.2 eV, it missed the refractive index measured below the gap by 3% on average."}, "notes": ["In a magnet one shift for all transitions is crude, and those within an ion's own shell, which colour many such crystals, are missing. The 4f electrons of Tb are held in the core, so every transition from or to them is missing, and the real crystal can absorb light below these onsets.", "The onsets share the error of HSE06's gap. In our tests on 44 magnetic insulators of 3d metals, HSE06 missed the measured gap, mostly an edge of absorption, by 0.7 eV on average, and was usually too wide.", "The remaining notes are on the crystal's structure and ground state.", "Tb is calculated as trivalent, with its 4f electrons held in the core, so their moment and levels are left out. Its PAW file is pslibrary's, regenerated with an added f projector that was set by agreement with VASP.", "Tb's filled 4f level can really lie above the anions' bands, and narrow the gap greatly.", "In our tests on oxides, the gap in r²SCAN with a U missed measured ones by 0.5 eV on average, and was about as often too wide as too narrow.", "r²SCAN+U can choose the wrong magnetic order, or give one to a crystal that really has none."], "values": {"refractive_index_at_long_wavelengths": 1.93, "electronic_permittivity": 3.71, "refractive_index_at_589_nm": 1.98, "refractive_index_at_589_nm_by_polarisation": {"across c": 2.01, "along c": 1.92}, "birefringence_at_long_wavelengths": 0.079, "birefringence_at_589_nm": 0.088, "abbe_number": 22, "onset_of_direct_absorption_at_1_per_μm_eV": 3.85, "onset_above_band_gap_eV": 0.08, "onset_of_direct_absorption_at_10_per_μm_eV": 4.13, "direct_absorption_at_589_nm_per_μm": 0, "efficiency_of_an_ideal_solar_cell_0.5_μm_thick_by_direct_absorption_percent": 0.2}, "structure": {"cell": {"a": 9.535, "c": 7.578}, "sites": [["Tb", "3a", 0.3352, 0, "1/3"], ["Fe", "3a", 0.8835, 0, "1/3"], ["Fe", "6c", 0.2107, 0.663, 0.9869], ["B", "3b", 0.3317, 0, "5/6"], ["B", "3b", 0.7784, 0, "5/6"], ["B", "6c", 0.127, 0.6775, 0.4829], ["O", "3b", 0.1877, 0, "5/6"], ["O", "3b", 0.9221, 0, "5/6"], ["O", "6c", 0.0053, 0.5313, 0.8534], ["O", "6c", 0.1224, 0.8171, 0.5113], ["O", "6c", 0.1452, 0.4747, 0.1562], ["O", "6c", 0.1471, 0.7852, 0.1467], ["O", "6c", 0.2793, 0.699, 0.4544]], "relaxed_in": "r²SCAN+U (U = 2.5 eV on Fe)", "starting_structure": "a calculated one from the Materials Project"}, "ground_state": {"method": "r²SCAN+U", "program": "our DFT code", "energy_above_hull_meV_per_atom": 18, "magnetic_order_without_4f_moments": "antiferromagnetic"}, "notes_on_the_results": {"notes": ["Every transition is moved up by 1.08 eV, which makes the least direct gap 3.77 eV, as in HSE06. That is also its band gap.", "The transition across r²SCAN+U's least direct gap is forbidden or nearly so: its Kane energy 2|p|²/m is under 0.01 eV. The first transition at that point whose mean Kane energy is 1 eV or more lies 1.48 eV higher.", "The polarisations' onsets lie close together: their spread, from where one reaches 1 per μm to where all do, is 0.06 eV.", "Up to 11 eV, the mean ε₂, smoothed by 0.1 eV, has a peak of 3.3 at 5.1 eV."]}, "run_times": {"this_property": ["Our DFT code, HSE06 single point with band energies (120 atoms, 9 k-points, bands at 2 k-points, spin-polarised): 34 min on 32 vCPUs (Intel Xeon).", "Our DFT code, r²SCAN+U single point with independent-particle optics (120 atoms, 36 k-points, 837 bands, k·p interpolation between the k-points, spin-polarised): 14 min on 16 vCPUs (Intel Xeon).", "Our DFT code, r²SCAN+U single point with independent-particle optics (120 atoms, 36 k-points, 1 k-point for the optics, 287 empty bands, spin-polarised): 7.4 min on 16 vCPUs (Intel Xeon).", "Together these used 23 vCPU-hours."]}}